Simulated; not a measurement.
{"formula": "ZrF", "space_group": "R-3m", "property": "relaxed structure and formation energy", "method": {"name": "r²SCAN+rVV10", "program": "dft", "known_error": "On layered crystals in our tests, it missed measured formation enthalpies by 0.08 eV per atom and volumes by 1.9% on average; but in 131 F-rich crystals, r²SCAN+rVV10, mostly without a U, made every volume smaller than the measured one, by 6% on average. Its competing phases and elements may have used any of our builds. Put on one zero, their energies agreed within 0.13 meV per atom in nine of ten, but about one magnetic run in fifty ended in another state."}, "notes": ["The hull is built from a list of measured and predicted phases of these elements, in the same method. Most of those were relaxed by a learned potential and then loosely by DFT, which in a few left the potential's cell as it was.", "In our tests the cohesive energies of 22 transition metals missed by 0.4 eV per atom on average, and a compound carries its elements' errors in proportion.", "The states at the Fermi level are averaged over about 0.1 eV."], "values": {"formation_energy_eV_per_atom": -2.49, "energy_above_hull_meV_per_atom": 64, "cohesive_energy_eV_per_atom": 5.92, "band_gap_eV": 0.0, "states_at_fermi_level_per_eV_per_atom": 0.21, "unenhanced_sommerfeld_coefficient_mJ_per_K2_per_mol_of_atoms": 0.5, "density_g_per_cm3": 5.6, "volume_Å3_per_atom": 16.34, "magnetic_order": "none", "dimensions_of_bonding": 2, "is_polar": false, "nearest_neighbours_Å": {"Zr–F": 2.27}, "neighbours": {"Zr": "3 F at 2.27 Å and 9 Zr (3 at 3.04 and 6 at 3.26 Å)", "F": "3 Zr at 2.27 Å"}, "lowest_mixture_of_other_formulas": [{"formula": "ZrF4", "space_group": "P2_1/c", "share_of_atoms": 0.625, "formation_energy_eV_per_atom": -4.088, "structure_is_from": "the Materials Project"}, {"formula": "Zr", "share_of_atoms": 0.375}], "energy_above_that_mixture_meV_per_atom": 64}, "structure": {"cell": {"a": 3.263, "c": 21.274}, "sites": [["Zr", "6c", 0, 0, 0.1107], ["F", "6c", 0, 0, 0.3842]], "relaxed_in": "r²SCAN+rVV10", "before_relaxation": {"source": "a calculated one from the Alexandria database", "space_group": "R-3m", "cell": {"a": 3.294, "c": 23.305}, "sites": [["Zr", "6c", 0, 0, 0.1156], ["F", "6c", 0, 0, 0.3932]]}}, "notes_on_the_results": {"notes": ["DFT reaches this structure both by itself and after a learned potential has taken the relaxation's first steps. No distortion of lower symmetry was looked for, except any that an order of spins or orbitals brings, so the crystal may be unstable against one.", "Through its 3 F, Zr shares corners with 6 Zr (Zr–F–Zr 92°).", "The strongest bonds, judged by their lengths, form layers, and the shortest contact between those is F–F at 2.87 Å.", "The formation energy is relative to ω-Zr (lower in r²SCAN+rVV10 than its usual form) and F₂ molecules.", "Another structure of this formula, one from Alexandria in space group R-3m too but with its atoms arranged differently, lies 17 meV per atom below the crystal. That structure has a formation energy of −2.507 eV per atom and 15.8 Å³ per atom, and is listed with 4 atoms in its primitive cell. On its own mesh of k-points, that structure's gap is zero in r²SCAN+rVV10.", "No lower state came from starting with parallel or opposed spins.", "It has no gap, as the valence and conduction bands overlap, by at least 0.44 eV."]}, "run_times": {"relaxation_and_ground_state": ["The learned potential PET-MAD, first guess at the structure, which DFT may not use (4 atoms): 10 s on 4 vCPUs (AMD EPYC).", "r²SCAN+rVV10 single point, 9 runs: from 4 s (4 atoms, 338 k-points, light settings) to 8 s (8 atoms, 169 k-points, spin-polarised, light settings) on 4 vCPUs, summing to 52 s.", "r²SCAN+rVV10 single point, 2 runs (8 atoms, 196 k-points, spin-polarised, light settings): 5 to 6 s each on 16 vCPUs (AMD EPYC).", "r²SCAN+rVV10 relaxation, 3 runs (4 atoms): from 8 s (256 k-points, 6 steps) to 29 s (722 k-points, 9 steps) on 4 vCPUs, summing to 45 s.", "r²SCAN+rVV10 relaxation (4 atoms, 3,200 k-points, 5 steps): 8 s on 16 vCPUs (AMD EPYC).", "r²SCAN+rVV10 single point with band energies, 3 runs (4 atoms, 722 k-points): from 6 s (bands at 33 k-points) to 9 s (bands at 319 k-points) on 4 vCPUs (AMD EPYC), summing to 21 s.", "r²SCAN+rVV10 single point with band energies (4 atoms, 722 k-points, bands at 1,129 k-points): 7 s on 16 vCPUs (AMD EPYC).", "Together these used 15 vCPU-minutes."]}}